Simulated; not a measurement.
{"material": "amorphous Al₆₀Hf₂₀Si₂₀ oxide", "family": "amorphous high-κ oxides", "design": {"base": "Al", "second": "Si", "second_percent": 20, "third": "Hf", "third_percent": 20, "fourth": null, "fourth_percent": 0, "nitrogen": 0}, "nominal_atomic_percent": {"Al": 22.22, "Hf": 7.41, "O": 62.96, "Si": 7.41}, "method": "One cell of this glass, which learned potentials quenched from the melt and DFT then relaxed. One cell's values scatter about the glass's. Springs kept the hot anions from pairing. So fast a quench leaves more disorder than a real glass has, and the composition may really crystallise or unmix. VASP then calculated the cells in r²SCAN+rVV10 at one k-point, without spin. A cell counts as relaxed if no force is over 0.15 eV/Å. A learned potential proposes how the ions follow a strain or a field, and directions in which it slides are pinned. That can leave one cell's modulus a fifth too high. The moduli are Voigt's averages, an upper bound. Neighbours are counted within 1.32 times the cation's usual distance to its three nearest anions, and their means are over the cations. The mean bond length averages each kind of bond's median. The formation energy is from the elements' crystals and molecules, whose runs had their own cutoff and k-meshes, with no correction. The electrons' responses are plain r²SCAN's. The spectrum is of independent electrons on a finer mesh, with the empty bands raised by HSE06's shift. Tauc's line is fitted where α is 30,000 to 200,000 per cm, and no gap is given where it ends well below the cells' lowest transitions. The index is at 633 nm, from ε∞ in a finite field, with that spectrum's dispersion.", "check_against_measurements": {"summary": "Against measurements on dense films and bulk glasses of oxides and oxynitrides, this method's mean error, and its root-mean-square error in a change, were: density 1% low and 5% (45 cases); Young's modulus 18% low and 21% (29 cases); index 1% high and 3% (34 cases); dielectric constant κ 3% low and 37% (76 cases); Tauc gap 13% low and 23% (31 cases, and 1 with no value). Over amorphous materials of all sorts, they were 1% high and 2% for 50 bond lengths, and 1% high and 13% for 53 coordination numbers. No formation energy or thermal conductivity was compared.", "properties": {"density": {"bar": "met", "least_change_taken_as_resolved": "12%"}, "Young's modulus": {"bar": "missed, with an error in a change of 21% (23% among films), against a bar of 11% and 64% for predicting no change", "least_change_taken_as_resolved": "26%"}, "refractive index": {"bar": "missed, with an error in a change of 4.1% among films, against a bar of 3.5% and 19% for predicting no change", "least_change_taken_as_resolved": "7%"}, "dielectric constant κ": {"bar": "missed, with an error in a change of 37% (45% among films), against a bar of 15% and 90% for predicting no change", "least_change_taken_as_resolved": "57%"}, "Tauc gap": {"bar": "missed, with an error in a change of 23%, against a bar of 9% and 39% for predicting no change", "least_change_taken_as_resolved": "26%"}, "mean bond length": {"bar": "missed, with an error in a change of 2.7% among films, against a bar of 2% and 22% for predicting no change", "least_change_taken_as_resolved": "4%"}, "mean coordination number": {"bar": "missed, with an error in a change of 13% (15% among films), against a bar of 10% and 69% for predicting no change", "least_change_taken_as_resolved": "17%"}}}, "atoms_in_the_cell": {"Al": 22, "Hf": 7, "O": 61, "Si": 7}, "density_g_per_cm3": 4.474, "youngs_modulus_gpa": 136.687, "mean_coordination": 4.778, "mean_bond_length_angstrom": 1.851, "formation_energy_ev_per_atom": -3.258, "static_dielectric_constant": 9.397, "refractive_index": 1.74, "tauc_gap_ev": 6.086, "bulk_modulus_gpa": 116.388, "shear_modulus_gpa": 52.4, "electronic_dielectric_constant": 2.974, "hse06_gap_between_levels_at_gamma_ev": 5.631, "failures": [], "structure_from_the_learned_potential": {"cubic_cell_side_angstrom": 10.399, "positions_angstrom": {"Al": [[2.284, 8.147, 3.171], [8.421, 0.766, 5.054], [7.27, 8.361, 6.129], [4.048, 9.562, 1.689], [6.761, 5.443, 4.347], [2.741, 2.978, 5.415], [8.587, 1.292, 0.876], [8.988, 4.099, 2.41], [7.255, 9.352, 1.354], [10.156, 8.637, 1.159], [8.845, 3.526, 6.271], [3.876, 2.69, 8.128], [3.647, 5.961, 4.68], [6.092, 8.376, 3.766], [0.792, 5.388, 4.576], [3.423, 0.862, 3.881], [0.924, 3.821, 7.718], [0.014, 5.565, 0.07], [8.047, 6.71, 1.859], [8.963, 1.392, 8.155], [6.877, 7.957, 8.719], [8.323, 4.005, 9.527]], "Hf": [[10.297, 8.784, 4.604], [6.029, 4.507, 7.383], [9.959, 6.55, 7.241], [2.154, 3.321, 0.638], [5.757, 0.484, 6.63], [0.197, 2.035, 3.435], [3.385, 6.312, 7.858]], "O": [[7.984, 7.271, 7.402], [1.937, 1.744, 4.438], [6.97, 1.117, 4.079], [6.653, 6.297, 0.979], [1.545, 5.643, 7.605], [3.004, 7.224, 9.544], [10.034, 2.574, 7.459], [4.136, 4.432, 8.462], [0.731, 8.699, 10.158], [7.722, 1.152, 6.791], [3.396, 3.607, 2.197], [0.099, 4.221, 3.361], [9.477, 5.587, 8.951], [4.278, 5.508, 0.553], [4.687, 0.92, 2.616], [10.257, 4.66, 6.189], [7.974, 5.367, 3.061], [7.255, 8.624, 10.208], [9.201, 2.405, 4.956], [2.399, 4.609, 5.058], [5.716, 6.542, 8.836], [6.348, 9.191, 7.564], [9.059, 10.022, 1.16], [8.867, 2.365, 2.24], [1.073, 2.073, 1.594], [4.336, 0.776, 8.112], [3.847, 10.003, 0.067], [6.176, 9.46, 5.161], [6.905, 0.797, 1.374], [0.469, 8.264, 7.545], [10.107, 6.838, 5.115], [9.67, 10.305, 8.592], [5.014, 5.143, 3.72], [1.841, 8.9, 5.037], [5.347, 2.668, 7.049], [1.917, 10.333, 8.549], [3.135, 2.071, 9.726], [2.097, 6.512, 3.847], [0.552, 8.452, 2.728], [4.244, 2.647, 4.484], [6.516, 4.312, 9.699], [7.803, 8.234, 2.735], [7.213, 4.372, 5.604], [7.936, 3.898, 7.787], [8.493, 2.147, 9.733], [4.619, 5.697, 6.228], [3.202, 7.761, 1.671], [6.05, 3.09, 2.573], [9.582, 6.936, 1.03], [2.404, 2.851, 7.122], [1.689, 5.603, 0.836], [2.817, 9.872, 2.921], [8.67, 9.362, 5.638], [9.132, 4.458, 0.713], [3.524, 8.137, 6.954], [6.745, 7.103, 4.865], [3.892, 0.047, 5.459], [5.609, 8.964, 2.177], [0.951, 3.903, 9.536], [4.123, 7.89, 4.383], [9.821, 0.261, 3.919]], "Si": [[4.632, 3.617, 3.18], [6.227, 1.459, 2.71], [5.756, 5.64, 10.269], [3.015, 6.565, 0.588], [3.252, 0.424, 9.279], [0.58, 9.397, 8.726], [3.393, 8.868, 5.564]]}}, "structure_relaxed_by_dft": {"cubic_cell_side_angstrom": 10.382, "positions_angstrom": {"Al": [[2.27, 8.143, 3.171], [8.413, 0.764, 5.049], [7.246, 8.354, 6.117], [4.044, 9.552, 1.689], [6.75, 5.431, 4.345], [2.757, 2.974, 5.416], [8.594, 1.286, 0.883], [8.981, 4.09, 2.414], [7.249, 9.334, 1.355], [10.148, 8.615, 1.144], [8.825, 3.512, 6.266], [3.873, 2.686, 8.118], [3.645, 5.96, 4.679], [6.061, 8.357, 3.762], [0.799, 5.375, 4.573], [3.421, 0.87, 3.867], [0.918, 3.817, 7.704], [0.016, 5.544, 0.062], [8.044, 6.696, 1.866], [8.944, 1.393, 8.148], [6.854, 7.953, 8.697], [8.312, 3.996, 9.517]], "Hf": [[10.268, 8.762, 4.599], [6.023, 4.507, 7.379], [9.938, 6.529, 7.219], [2.142, 3.311, 0.63], [5.751, 0.505, 6.599], [0.202, 2.026, 3.433], [3.382, 6.305, 7.852]], "O": [[7.956, 7.254, 7.386], [1.943, 1.752, 4.432], [6.945, 1.145, 4.104], [6.645, 6.286, 0.992], [1.537, 5.644, 7.599], [2.993, 7.207, 9.535], [10.024, 2.567, 7.456], [4.127, 4.426, 8.461], [0.727, 8.658, 10.117], [7.717, 1.16, 6.785], [3.381, 3.593, 2.189], [0.107, 4.209, 3.36], [9.447, 5.572, 8.932], [4.269, 5.497, 0.567], [4.686, 0.91, 2.605], [10.246, 4.646, 6.182], [7.964, 5.354, 3.063], [7.241, 8.617, 10.187], [9.196, 2.401, 4.95], [2.409, 4.602, 5.059], [5.696, 6.53, 8.827], [6.326, 9.185, 7.545], [9.062, 10.002, 1.153], [8.846, 2.357, 2.251], [1.05, 2.054, 1.569], [4.329, 0.776, 8.087], [3.846, 9.978, 0.06], [6.163, 9.455, 5.139], [6.916, 0.786, 1.392], [0.462, 8.259, 7.494], [10.086, 6.81, 5.098], [9.651, 10.288, 8.573], [5.008, 5.142, 3.712], [1.838, 8.886, 5.019], [5.331, 2.668, 7.023], [1.91, 10.316, 8.524], [3.123, 2.062, 9.71], [2.096, 6.509, 3.852], [0.544, 8.438, 2.719], [4.251, 2.644, 4.469], [6.503, 4.302, 9.686], [7.803, 8.224, 2.737], [7.208, 4.361, 5.6], [7.919, 3.875, 7.78], [8.479, 2.142, 9.728], [4.624, 5.691, 6.223], [3.194, 7.753, 1.678], [6.041, 3.091, 2.549], [9.57, 6.919, 1.025], [2.4, 2.849, 7.117], [1.681, 5.589, 0.853], [2.808, 9.866, 2.912], [8.65, 9.353, 5.635], [9.12, 4.443, 0.716], [3.519, 8.124, 6.944], [6.735, 7.092, 4.855], [3.887, 0.058, 5.445], [5.604, 8.942, 2.168], [0.948, 3.921, 9.52], [4.124, 7.882, 4.373], [9.807, 0.256, 3.912]], "Si": [[4.626, 3.621, 3.164], [6.224, 1.462, 2.713], [5.747, 5.63, 10.265], [3.004, 6.554, 0.601], [3.249, 0.418, 9.257], [0.576, 9.375, 8.691], [3.39, 8.86, 5.554]]}}, "run_times": ["melt and quench on the learned potential PET-MAD-S 1.6 (with VASP's single points, to correct its pressure), 6 runs (97 to 100 atoms): 2,872 to 7,559 s each on 4 vCPUs (AMD EPYC, Intel Xeon).", "r²SCAN+rVV10 relaxation in VASP, 6 runs (97 to 100 atoms): 228 to 425 s each on 16 vCPUs (AMD EPYC, Intel Xeon).", "r²SCAN response to a field in VASP, 4 runs (97 to 100 atoms): 950 to 1,781 s each on 16 vCPUs (AMD EPYC).", "r²SCAN+rVV10 force constants in VASP, 4 runs (97 to 100 atoms): 400 to 980 s each on 16 vCPUs (AMD EPYC).", "r²SCAN+rVV10 elastic constants in VASP, 6 runs (97 to 100 atoms): 679 to 966 s each on 16 vCPUs (AMD EPYC, Intel Xeon).", "HSE06 levels in VASP, 4 runs (97 to 100 atoms): 111 to 189 s each on 16 vCPUs (AMD EPYC, Intel Xeon).", "r²SCAN optical spectrum in VASP, 4 runs (97 to 100 atoms): 447 to 600 s each on 16 vCPUs (AMD EPYC, Intel Xeon)."]}